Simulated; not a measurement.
{"formula": "AgZnInSe3", "space_group": "Cm", "property": "point defect", "of": {"defect": "F on Se's site", "site": ["Se", "2a", 0.496, 0, 0.2661]}, "method": {"name": "r²SCAN+rVV10 supercell at one k-point, searched from several starting structures in PBEsol, corrected for its size, and set against HSE06's band edges", "program": "VASP 6.6.1, with our DFT code for the band edges and the permittivity, and pydefect 0.10.1 for the correction", "known_error": "Twenty donors' levels were 0.15 eV from measured ones on average, but the seven deeper than 0.1 eV were 0.4 off and the worst 1.4; formation energies were 0.5 eV off for Schottky and Frenkel pairs, nearly all in halides, and a like calculation of neutral oxygen vacancies was 0.8 eV off."}, "notes": ["F₂ is taken as no richer than at 1000 K and 1 bar, and all else is at 0 K.", "The remaining notes are on the crystal's structure and ground state.", "r²SCAN+rVV10 puts Cu's and Ag's filled d levels too high, so such a compound's gap is typically 0.6 to 1.1 eV too narrow, and can close."], "caution": "Some of these results are doubtful; see the notes after them.", "values": {"host_band_gap_eV": 0.95, "stable_charges": [1, -1], "further_charges_may_be_stable": true, "transition_levels": [{"charges": "+1/-1", "above_valence_band_eV": 0.85, "below_conduction_band_eV": 0.1}], "formation_energy_with_fermi_level_at_valence_band_top_eV": {"+1": 0.71, "-1": 2.4}, "formation_energy_with_fermi_level_in_mid_gap_eV": 1.19, "growth_for_these_energies": {"favours_the_defect": "most", "chemical_potentials_from_elements_at_0_K_eV": {"F": -3.44, "Se": -0.49}, "in_equilibrium_with": ["the phases into which the crystal would decompose, in its place", "elemental Ag", "solid ZnSe from the Materials Project", "solid AgInSe₂ from the Materials Project", "solid InF₃ from the Materials Project", "solid ZnIn₂Se₄ from the Materials Project"]}}, "structure": {"cell": {"a": 13.861, "b": 4.132, "c": 5.985, "beta": 115.6}, "sites": [["Ag", "2a", 0, 0, 0], ["Zn", "2a", 0.3405, 0, 0.3465], ["In", "2a", 0.6696, 0, 0.6629], ["Se", "2a", 0.1792, 0, 0.9424], ["Se", "2a", 0.496, 0, 0.2661], ["Se", "2a", 0.8344, 0, 0.5642]], "relaxed_in": "r²SCAN+rVV10", "starting_structure": "a calculated one, made by putting other elements into a structure from the Materials Project or the Crystallography Open Database and relaxing it with the learned potential PET-OMat"}, "ground_state": {"method": "r²SCAN+rVV10", "program": "our DFT code", "energy_above_hull_meV_per_atom": 18, "magnetic_order": "none"}, "notes_on_the_results": {"notes": ["Charges from +1 to −1 were calculated, in a supercell of 48 atoms whose images lie 10.2 Å apart. There, at one mean-value k-point, away from Γ, VASP relaxed 13 defect structures with PBEsol, and then, with r²SCAN+rVV10, the best at each charge that the defect held. A relaxation stops, often at its first step in the second functional, once it is predicted to gain under 4 meV more in the first or 8 meV in the second, and that gain is counted. One that runs out of steps may have up to 50 meV left. The size correction (after Kumagai and Oba) uses a static permittivity of 9.7 to 10.5 by axis, from our DFT code's perturbation theory with r²SCAN. That functional gives this crystal a direct gap of only 0.42 eV, so the permittivity is a rough one, from a coarse k-mesh that avoids the points of high symmetry. Of three sites it is on the one that is lowest at a charge of +1, by 0.28 and 0.30 eV in PBEsol. Its other charges were started only there, and on another site its levels may differ.", "Aligned by the mean electrostatic potential, HSE06's valence-band top lies 0.36 eV below r²SCAN+rVV10's, and its conduction-band bottom 0.24 eV above r²SCAN+rVV10's, whose gap is 0.36 eV with the supercell's settings. Unless it is said below, a deep level stays put while those edges move, so its depth changes by that edge's shift.", "The level (+1/−1) takes more than one electron at once, but there the charge 0 lies 0.09 eV higher by a hydrogen-like estimate, so near that a negative U isn't shown.", "At a charge of +1, it has 1 Zn at 2.02 Å and 1 In at 2.13 Å, where Se had 1 Zn at 2.40 Å, 1 In at 2.55 Å and 2 Ag at 2.62 Å (of which 2 Ag are now 3.71 Å away), and lies 0.9 Å off the site. At a charge of −1, it has 1 Zn at 1.91 Å and 2 Ag at 2.49 to 2.55 Å, where Se had 1 Zn at 2.40 Å, 1 In at 2.55 Å and 2 Ag at 2.62 Å (of which 1 In is now 2.75 Å away), and lies 1.1 Å off the site, and one In atom has moved 0.9 Å towards the defect's site.", "These energies put the crystal 18 meV per atom above its competing phases of other formulas, which is within the functional's error, so it is taken as level with them, which narrows the chemical potentials' range or fixes them.", "The level (+1/−1) lies so near the conduction-band bottom that the charge −1 may not be stable. Only the nearest neighbours are listed, so longer bonds may be left out."]}, "run_times": {"this_property": ["Our DFT code, r²SCAN single point, 2 runs (6 atoms): 14 s (64 k-points) and 22 s (243 k-points) on 4 vCPUs (AMD EPYC).", "Our DFT code, r²SCAN single point with band energies (6 atoms, 144 k-points, bands at 283 k-points): 15 s on 16 vCPUs (AMD EPYC).", "Our DFT code, r²SCAN single point with band energies, 2 runs (6 atoms): 9 s (135 k-points, bands at 4 k-points) and 14 s (144 k-points, bands at 10 k-points) on 4 vCPUs (AMD EPYC).", "Our DFT code, HSE06 single point with band energies (6 atoms, 135 k-points, bands at 1 k-point): 85 s on 16 vCPUs (AMD EPYC).", "Our DFT code, HSE06 single point (6 atoms, 135 k-points): 72 s on 16 vCPUs (AMD EPYC).", "Our DFT code, r²SCAN DFPT permittivity and Born charges with their ground state (6 atoms, 48 k-points): 2.8 min on 4 vCPUs (AMD EPYC).", "Our DFT code, r²SCAN DFPT Γ-point phonons with their ground state (6 atoms, 48 k-points): 4.2 min on 16 vCPUs (AMD EPYC).", "pydefect, finite-size charge corrections, 15 runs: 2 to 4 s each on 4 vCPUs (AMD EPYC), summing to 40 s.", "Its runs, timed or not, include those on the perfect crystal, and any on an element, but not those behind its hull of competing phases."]}}